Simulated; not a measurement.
{"formula": "Li2ZnMnCl6", "space_group": "R3", "property": "magnetic ground state among collinear orders", "method": {"name": "r²SCAN+U (U = 1.7 eV on Mn)", "program": "dft", "known_error": "On oxides and halides with a U in our tests, it told rightly whether a magnet has a net moment or is an antiferromagnet in 158 of 184, missed measured ordered moments by 0.3 μB on average, and gave an order to 10 of 11 that really have none. Its competing phases and elements may have used any of our builds. Put on one zero, their energies agreed within 0.13 meV per atom in nine of ten, but about one magnetic run in fifty ended in another state."}, "notes": ["The moments are spins alone, and a site's is that within a sphere whose radius is about 0.4 of its atom's shortest bond.", "In our tests on five chlorides and bromides, the gap in r²SCAN with a U was up to 1.5 eV too narrow."], "caution": "Some of these results are doubtful; see the notes after them.", "structure": {"cell": {"a": 6.301, "c": 17.266}, "sites": [["Li", "3a", 0, 0, 0], ["Li", "3a", 0, 0, 0.4989], ["Zn", "3a", 0, 0, 0.1946], ["Mn", "3a", 0, 0, 0.694], ["Cl", "9b", 0.021, 0.3421, 0.2643], ["Cl", "9b", 0.0257, 0.671, 0.7667]], "relaxed_in": "r²SCAN+U (U = 1.7 eV on Mn)", "starting_structure": "a calculated one from the Alexandria database"}, "values": {"magnetic_order": "antiferromagnetic", "kind_of_order_is_decided_in_this_method": true, "net_moment_μB_per_formula_unit": 0.0, "site_moments_μB": {"Mn": [4.48, -4.48]}, "list_of_orders": [{"order": "the ground state's order (spins opposed in none of the Mn–Mn pairs at 6.30 Å and all at 6.81 Å)", "energy_meV_per_magnetic_atom": -1.2}, {"order": "spins opposed in 2/3 of the Mn–Mn pairs at 6.30 Å and 2/3 at 6.81 Å", "energy_meV_per_magnetic_atom": -1.2}, {"order": "spins opposed in 2/3 of the Mn–Mn pairs at 6.30 Å and 1/3 at 6.81 Å", "energy_meV_per_magnetic_atom": -0.8}, {"order": "parallel spins", "energy_meV_per_magnetic_atom": 0}]}, "ground_state": {"method": "r²SCAN+U", "program": "dft", "energy_above_hull_meV_per_atom": 39}, "notes_on_the_results": {"notes": ["By their coarse meshes of k-points, the list's energies can be several meV off.", "Spins are parallel out to 6.30 Å, and opposed in all of the Mn–Mn pairs at 6.81 Å and in all at 9.28 Å. The spins form alternating (001) layers, 5.8 Å apart. With its spins parallel, the net moment is 5.00 μB per formula unit, which counts the spin outside the spheres too.", "This is the lowest state found from four collinear starts. The list's distances and energies, per Mn, are from rougher runs with fewer k-points, on the structure relaxed from parallel spins. With the full k-points, and relaxed only where that promised a gain, this state lies 1.2 meV per Mn below parallel spins. Relaxing this order promised next to no gain, so its structure is the one to which the parallel start relaxed."]}}